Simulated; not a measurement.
{"formula": "La2Au3As3", "space_group": "P6_3/mcm", "property": "plasma frequency and Fermi velocity", "method": {"name": "r²SCAN+rVV10", "program": "The DFT code and BoltzTraP2 26.3.1", "known_error": "In our tests on 28 metals, its plasma frequencies missed the measured ones by 13% in the median and were mostly too high, most of all in the magnets Fe and FeSn, at 1.7 and 2.6 times the measured."}, "notes": ["BoltzTraP2 interpolated the bands from 1938 irreducible k-points. The sums over the Fermi surface are at 300 K, without spin–orbit coupling. The plasma frequency is Drude's, unscreened. All electrons are taken to have one mean free path λ, which isn't calculated. Correlations that make electrons heavier are left out."], "caution": "Some of these results are doubtful; see the notes after them.", "structure": {"cell": {"a": 7.631, "c": 8.087}, "sites": [["La", "4d", "1/3", "2/3", 0], ["Au", "6g", 0.3286, 0, 0.25], ["As", "6g", 0.6669, 0, 0.25]], "relaxed_in": "r²SCAN+rVV10", "starting_structure": "a calculated one from the Alexandria database"}, "values": {"plasma_frequency_eV": 1.01, "rms_fermi_velocity_1e5_m_per_s": 4.7, "resistivity_times_mean_free_path_1e-16_ohm_m2": 261, "lowest_plasma_frequency_eV": 0.36, "highest_plasma_frequency_eV": 1.21, "resistivity_times_mean_free_path_along_best_axis_1e-16_ohm_m2": 189, "resistivity_times_mean_free_path_along_worst_axis_1e-16_ohm_m2": null}, "ground_state": {"method": "r²SCAN+rVV10", "program": "dft", "energy_above_hull_meV_per_atom": 108, "magnetic_order": "none"}, "notes_on_the_results": {"notes": ["The plasma frequency is 1.21 eV in the ab plane and 0.36 along c, with a root mean square of 1.01. On their own k-mesh, these sums have 0.045 states per eV and atom at the Fermi level.", "The resistivity times λ is 189 × 10⁻¹⁶ Ω m² in the ab plane and 1100 along c, with a harmonic mean of 261. A product of over 999 isn't given as a value, since it is only rough, and the k-mesh's noise can make it far too low.", "In this method it has few carriers, whose number rests on a slight overlap of the bands, so these figures are only rough."]}, "run_times": {"this_property": ["r²SCAN+rVV10 single point with band energies, 12 runs (16 atoms, 5×5×5 k-mesh): from 19 s (bands at 297 k-points) to 2.3 min (bands at 969 k-points) on 16 vCPUs, summing to 12 min.", "BoltzTraP2, band interpolation and Boltzmann transport, 6 runs (16 atoms, 7 bands): from 3 s (28 irreducible k-points) to 32 s (1,938 irreducible k-points) on 4 vCPUs (Intel Xeon), summing to 51 s.", "Together these used 3.1 vCPU-hours."]}}